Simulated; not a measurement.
{"formula": "BaFeF5", "space_group": "P2_1/c", "property": "lattice thermal conductivity", "of": {"temperature_K": 300}, "method": {"name": "the phonons' Boltzmann equation with three-phonon, four-phonon and isotope scattering but none by spins, and wave-like tunnelling between branches, on forces from r²SCAN+U", "program": "The DFT code, phono3py 4.13 and FourPhonon 1.3, with our own scripts for the force constants", "known_error": "In our test of r²SCAN near 300 K on 7 crystals with such strongly damped phonons, it was typically a factor of 1.4 from the measured value, and mostly too low. None of those was a metal or a magnet, or held hydrogen."}, "notes": ["The conductivity is a mean over directions, for the perfect lattice as it is at 0 K, whether or not that survives to this temperature.", "The force constants were fitted to the forces in 70 randomly displaced supercells, with Born charges found by perturbation theory with PBEsol+U, on the crystal as relaxed in that, with a U of 3.5 eV on Fe.", "The forces are those of the ferrimagnetic state that was calculated, at 0 K. Heat that the spins carry is left out, and so is their scattering of phonons. That scattering would lower the lattice's part, above all where the spins are disordered. In our test at 300 K, MnF₂, MnO and MnTe, and NiO and Fe₂O₃ with a U, came out at 0.7 to 1.4 times their measured conductivities, but Cr₂O₃ at 3.4 times.", "The strongest bonds set the cubic forces' share, which says little of a loosely held atom.", "The carriers' medians are weighted by the heat that each mode carries, and that of the free path needn't be the product of the other two. These medians follow whichever modes still carry the heat, so more scattering can raise them.", "Branches are counted from the lowest at each wavevector.", "The phonons' mesh has 75 wavevectors, and a listed mode's share of the heat is that of all its equivalent wavevectors together. The modes nearest Γ also stand for the longer waves that the mesh misses, so their shares, and those of the lowest frequencies, depend on the mesh. The four-phonon rates are sampled at random, so the lifetime and share of a mode that is scattered mostly that way can be far off.", "Tunnelling between branches is in the conductivity, and is left out of the shares of the heat and of the medians.", "An element's sites are numbered in the order in which the structure lists them.", "The heat capacity and the diffusivity too are the vibrations' alone.", "Wavevectors q are in the reciprocal axes of the conventional cell.", "The remaining notes are on the crystal's structure and ground state.", "In our tests on five chlorides and bromides, the gap in r²SCAN with a U was up to 1.5 eV too narrow. We have tested no fluoride, whose gap may be several eV too narrow.", "r²SCAN+U can choose the wrong magnetic order, or give one to a crystal that really has none."], "caution": "Some of these results are doubtful; see the notes after them.", "values": {"conductivity_W_per_m_K": 1.1, "conductivity_by_axis_W_per_m_K": {"a": 1.2, "b": 1.1, "c": 1.2}, "principal_conductivities_W_per_m_K": [0.98, 1.1, 1.3], "isotopically_pure_conductivity_W_per_m_K": 1.1, "conductivity_in_100_nm_grains_W_per_m_K": 1.0, "conductivity_by_axis_within_one_100_nm_grain_W_per_m_K": {"a": 1.1, "b": 1.0, "c": 1.1}, "frequency_below_which_heat_is_carried_in_100_nm_grains_cm-1": {"50%": 41, "90%": 100}, "percent_of_heat_by_the_lowest_three_branches_in_100_nm_grains": 65, "lattice_thermal_diffusivity_mm2_per_s": 0.48, "isochoric_heat_capacity_MJ_per_m3_K": 2.34, "heat_carriers": {"median_free_path_nm": 12, "median_speed_km_per_s": 2.0, "median_lifetime_ps": 5.4, "percent_of_heat_capacity_that_carries_half_the_heat": 0.6}, "frequency_below_which_heat_is_carried_cm-1": {"50%": 36, "90%": 87}, "percent_of_heat_by_frequency_cm-1": {"0 to 25": 28, "25 to 50": 46, "50 to 75": 12, "75 to 100": 6, "100 to 125": 2, "125 to 150": 1, "150 to 175": 0, "175 to 200": 0, "200 to 225": 0, "over 225": 5}, "percent_of_heat_by_branch": {"1": 30, "2": 29, "3": 11, "4": 4, "5": 4, "6": 1, "7 to 168": 21}, "modes_that_carry_the_most_heat": [{"branch": 1, "at": "q = (1/5, 1/5, −1/3)", "equivalent_wavevectors": 4, "frequency_cm-1": 25, "speed_km_per_s": 2.4, "lifetime_ps": 14, "percent_of_heat": 4.6}, {"branch": 2, "at": "q = (1/5, 0, −1/3)", "equivalent_wavevectors": 2, "frequency_cm-1": 21, "speed_km_per_s": 2.6, "lifetime_ps": 20, "percent_of_heat": 4.2}, {"branch": 2, "at": "q = (0, 1/5, 0)", "equivalent_wavevectors": 2, "frequency_cm-1": 18, "speed_km_per_s": 2.0, "lifetime_ps": 27, "percent_of_heat": 3.9}, {"branch": 2, "at": "q = (1/5, 0, 0)", "equivalent_wavevectors": 2, "frequency_cm-1": 20, "speed_km_per_s": 2.2, "lifetime_ps": 22, "percent_of_heat": 3.6}, {"branch": 1, "at": "q = (1/5, 0, −1/3)", "equivalent_wavevectors": 2, "frequency_cm-1": 16, "speed_km_per_s": 2.0, "lifetime_ps": 29, "percent_of_heat": 3.5}, {"branch": 1, "at": "q = (1/5, 1/5, 0)", "equivalent_wavevectors": 4, "frequency_cm-1": 27, "speed_km_per_s": 2.0, "lifetime_ps": 13, "percent_of_heat": 3.2}, {"branch": 2, "at": "q = (1/5, 1/5, −1/3)", "equivalent_wavevectors": 4, "frequency_cm-1": 33, "speed_km_per_s": 2.6, "lifetime_ps": 7.4, "percent_of_heat": 2.9}, {"branch": 1, "at": "q = (0, 1/5, 1/3)", "equivalent_wavevectors": 4, "frequency_cm-1": 30, "speed_km_per_s": 2.5, "lifetime_ps": 7.2, "percent_of_heat": 2.7}], "heat_capacity_weighted_anharmonic_linewidth_percent_of_frequency": 4.8, "cubic_forces_at_classical_thermal_displacements_percent_of_harmonic": 20, "four_phonon_percent_of_heat_carrying_phonons_scattering": 17, "tunnelling_percent_of_conductivity": 37}, "structure": {"cell": {"a": 9.549, "b": 7.926, "c": 14.385, "beta": 128.03}, "sites": [["Ba", "4e", 0.1668, 0.2133, 0.3547], ["Ba", "4e", 0.2747, 0.7158, 0.5448], ["Fe", "4e", 0.2877, 0.2074, 0.6595], ["Fe", "4e", 0.3099, 0.6914, 0.3156], ["F", "4e", 0.0674, 0.2142, 0.6339], ["F", "4e", 0.1221, 0.7239, 0.1507], ["F", "4e", 0.155, 0.5558, 0.333], ["F", "4e", 0.2144, 0.6202, 0.8467], ["F", "4e", 0.2296, 0.0464, 0.5418], ["F", "4e", 0.2288, 0.1156, 0.0508], ["F", "4e", 0.3768, 0.0206, 0.7807], ["F", "4e", 0.3888, 0.1553, 0.2969], ["F", "4e", 0.4623, 0.6957, 0.7877], ["F", "4e", 0.4963, 0.6845, 0.4816]], "relaxed_in": "r²SCAN+U (U = 2.5 eV on Fe)", "starting_structure": "a measured one from the Crystallography Open Database"}, "ground_state": {"method": "r²SCAN+U", "program": "dft", "energy_above_hull_meV_per_atom": 0, "magnetic_order": "ferrimagnetic"}, "notes_on_the_results": {"notes": ["The direction of the lowest principal value lies 26° from the normal to b and c.", "The conductivity would be 17% higher without four-phonon scattering, and unchanged in the relaxation-time approximation.", "Our own correction for the longest sound waves, which phono3py's mesh samples poorly, gives 12% of the conductivity.", "The grains' walls are taken to scatter every phonon. The conductivity in grains includes 0.42 W/(m K) of tunnelling, which was calculated again with the walls' scattering added to the modes' widths. The values by axis within one grain include tunnelling.", "Tunnelling isn't calculated again for the mean values without four-phonon scattering and with one isotope of each element, but is held at 0.42 W/(m K).", "By the fitted force constants, the lowest optical mode at Γ is 43 cm⁻¹, moving the atoms mostly along b, with 66% of its kinetic energy on Ba (38% on Ba2 and 28% on Ba1), 22% on F and 12% on Fe; and the lowest mode of the waves that double the cell, at q = (0, 0, 1/2), is 26 cm⁻¹, moving the atoms mostly along b, with 50% of its kinetic energy on Ba (25% on Ba1 and 25% on Ba2), 32% on F and 18% on Fe. Under 40 cm⁻¹ the fit can be off by tens of cm⁻¹, and can hide a weak instability. A mode can be low because its atoms are heavy, so these shares needn't show which atom is held most loosely.", "At 300 K its phonons are strongly damped. Heat then also shifts their frequencies, which is left out, and can change the value by a third or more.", "A separate calculation of its harmonic spectrum, by frozen waves, found no imaginary mode at its own wavevectors.", "The remaining notes are on the crystal's structure and ground state.", "Its opposed Fe moments are equal, as in an antiferromagnet, and it counts as ferrimagnetic only because no symmetry relates their sites."]}, "run_times": {"this_property": ["Drawing of randomly displaced supercells: 9 s on 4 vCPUs (Intel Xeon).", "r²SCAN+U single point, 74 runs (spin-polarised): from 14 s (168 atoms, 1 k-point) to 6.0 min (280 atoms, 4 k-points) on 16 vCPUs, summing to 2.2 h.", "PBEsol+U single point, 2 runs (56 atoms, spin-polarised): 17 s (12 k-points) and 45 s (48 k-points) on 16 vCPUs (Intel Xeon).", "PBEsol+U relaxation (56 atoms, 12 k-points, spin-polarised, 5 steps): 47 s on 16 vCPUs (Intel Xeon).", "PBEsol+U single point with band energies, 2 runs (56 atoms, 48 k-points, spin-polarised): 1.9 min (bands at 31 k-points) and 2.4 min (bands at 60 k-points) on 16 vCPUs (Intel Xeon).", "PBEsol+U DFPT permittivity and Born charges with their ground state (56 atoms, 18 k-points, further k-points of its own for the field's response, spin-polarised): 5.9 min on 16 vCPUs (Intel Xeon).", "phono3py and FourPhonon, phonon Boltzmann transport with three-phonon scattering and randomly sampled four-phonon processes, after a fit of force constants to given forces (56 atoms, 75 three-phonon q-points): 24 min on 32 vCPUs (AMD EPYC).", "Together these used 52 vCPU-hours."]}}